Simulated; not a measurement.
{"formula": "Sr2GaSbSe5", "space_group": "Cmc2_1", "property": "band gap under pressure", "method": {"name": "r²SCAN+rVV10, from cells of slightly less and more volume with the shape and atoms relaxed, at 0 K", "program": "dft", "known_error": "In our tests of r²SCAN on nine mostly stiff crystals without moments, the gap's dE/d ln V was on average 1.0 eV from the measured one and its dE/dP 7 meV per GPa, though a soft crystal's error per GPa can be many times that."}, "notes": ["The slopes leave out spin–orbit coupling, which can change them.", "The remaining notes are on the crystal's structure and ground state.", "Without spin–orbit coupling, a narrow gap in r²SCAN+rVV10 of a compound of Sb, Te, Hg or Tl can be too wide as well as too narrow."], "caution": "Some of these results are doubtful; see the notes after them.", "values": {"gap_slope_with_pressure_meV_per_GPa": -35.0, "gap_slope_with_log_volume_eV": 1.57, "least_direct_gap_slope_with_log_volume_eV": 0.32, "hydrostatic_bulk_modulus_GPa": 44.9}, "structure": {"cell": {"a": 4.092, "b": 18.335, "c": 12.836}, "sites": [["Sr", "4a", 0, 0.1137, 0], ["Sr", "4a", 0, 0.1254, 0.3597], ["Ga", "4a", 0, 0.4445, 0.2582], ["Sb", "4a", 0, 0.2075, 0.655], ["Se", "4a", 0, 0.0323, 0.6548], ["Se", "4a", 0, 0.2863, 0.0054], ["Se", "4a", 0, 0.3176, 0.3183], ["Se", "4a", 0, 0.3506, 0.6782], ["Se", "4a", 0, 0.4943, 0.9204]], "relaxed_in": "r²SCAN+rVV10", "starting_structure": "a calculated one from the Alexandria database"}, "ground_state": {"method": "r²SCAN+rVV10", "program": "dft", "energy_above_hull_meV_per_atom": 9, "band_gap_eV": 0.96, "band_gap_with_spin_orbit_eV": 0.94, "magnetic_order": "none"}, "notes_on_the_results": {"notes": ["With 2% less and more volume (steps of 0.02 in ln V), and the shape and atoms relaxed, the pressure changes by +0.94 and −0.86 GPa, which is a bulk modulus of 44.9 GPa. Each 1% of volume changes a by 0.22%, b by 0.37% and c by 0.41%.", "The r²SCAN+rVV10 gap changes by −31 meV when squeezed and by +32 meV when stretched, so dE/d ln V is 1.57 eV and dE/dP is −35.0 meV per GPa.", "The least direct gap changes by −6 meV when squeezed and by +7 meV when stretched, so its dE/d ln V is 0.32 eV and its dE/dP is −7.0 meV per GPa.", "A slope of under 1 eV in the volume is within the method's error, so even its sign is unsure."]}, "run_times": {"this_property": ["r²SCAN+rVV10 relaxation in a fixed cell, 8 runs (18 atoms, 80 k-points): from 33 s (4 steps) to 78 s (8 steps) on 16 vCPUs (AMD EPYC), summing to 7.0 min.", "r²SCAN+rVV10 single point with band energies, 3 runs (18 atoms, bands at 56 k-points): from 23 s (20 k-points) to 33 s (80 k-points) on 16 vCPUs (AMD EPYC), summing to 88 s.", "Together these used 2.3 vCPU-hours."]}}